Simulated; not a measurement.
{"property": "local vibrational modes of a defect", "host": "bulk 2H-WS₂", "formula": "WS2", "defect": "Mo on a site of W paired with an interstitial H", "symbol": "Mo_W–H_i", "charge": "+1", "space_group_of_the_host": "P6_3/mmc", "series": ["Local modes of an interstitial H paired with another defect, in bulk 2H-WS₂", "Local modes of Mo_W–H_i in bulk 2H-WS₂, by charge", "Local modes of Mo_W–H_i(+1) across hosts"], "method": "Every value is calculated by DFT, and not measured, in the plane-wave PAW program VASP 6.6.1, and is in the meta-GGA r²SCAN unless it's under another method's name. The cell has 72 sites, on the measured lattice (Schutte et al., Journal of Solid State Chemistry, 1987, doi:10.1016/0022-4596(87)90057-0), with one mean-value k-point, a cutoff of 500 eV and the PAW files H_GW, Mo_sv_GW, S_GW and W_sv_GW. Its charge has a uniform background, and its forces no correction for that. Each run began with a rough one in PBEsol, from neutral atoms, whose mismatch in charge can set off a BRMIX warning there. The form and spin that it starts from were the lowest at this charge in HSE06, in a search of many sites, shapes and spins in our DFT code, on an earlier build, in which this charge is stable for some Fermi levels. That leaves out states whose carrier spreads into the host's bands. Such a search misses a lower form in about 4% of cases. r²SCAN relaxed that start, and moved the light atom (H#1) by ±0.02 Å along three axes. The other force constants began as the perfect supercell's in r²SCAN, with guessed springs for new bonds. Those that a local mode needs were then calculated, by further moves along it, until at least 95% of it lay along calculated moves. That analysis is by our own code. To compare methods, the screened hybrid HSE06 and the GGAs PBEsol and RPBE were each set to relax the defect in that cell, and to move it there along the highest of those modes, up to three (only the highest of a degenerate set), allowing for a small change in their shape. All keep that one lattice. Each method's own would change its values. There is no dispersion term, spin–orbit coupling, temperature or zero-point expansion of the lattice.", "lab_check": "For modes of H, r²SCAN passed a check against 43 measured lines, mostly stretches, in Si, Ge, III–V and II–VI compounds and oxides. Taking the anharmonic fundamental where one is given, it was 3.3% off on average and 12% at worst, and its changes between defects in one host were 15% off, with the right sign in all 61 that were over 3%. Ten of those stretches have only a harmonic value, which was 5% too high on average. With the same anharmonic shifts, HSE06 was about 4% off (mostly too high), PBEsol 6% (mostly too low) and RPBE 3%. Over both H and heavier atoms, 45 isotope shifts were 4.6% off. Most of the measured lines were read in abstracts, reviews and tables, and no mode in a gap of the host's bands was among them.", "known_error": "In 95 defects in oxides, nitrides and other crystals with wide gaps, a cell of about twice this size changed local modes by 0.5% on average and 2.6% at most, but for one that relaxed otherwise. A 2×2×2 k-mesh changed those of about 120 defects by 0.2% on average and 3% at most. Harder PAW files at 950 eV changed 115 defects' modes by 0.5% on average and 7% at most. Moving every atom changed three defects' by at most 0.2%. A mode near a band's edge can count as local in one cell and not in another, and one can be missed if it's weakly localised, above all in a gap, or if it lies mostly on a displaced neighbour. Under 1,000 cm⁻¹ HSE06's values, which come from its forces, are now and then rough. ", "definitions": "A local mode here lies outside the perfect crystal's phonon bands (over 1% above their top, or in a gap and 2.5% clear of them), and has at least 30% of its kinetic energy on the light atoms and their neighbours. The defect's other atoms may have modes of their own, which are given apart, and only where they were calculated and lie over 2% above the bands. The point group is that of the atoms within about 3 Å of the defect, to 0.05 Å. Modes that it makes degenerate are given as one, at their mean, since the cell's shape and its k-points can split them, and can lower the point group too. Wavenumbers are harmonic unless they're called anharmonic, and are for each element's commonest isotope. Whether a mode shows in infrared absorption or Raman scattering isn't calculated. A light atom's force constants and own wavenumbers are with every other atom held, along its three principal axes, and aren't lines of a spectrum. Its quartiles are those of the wavenumbers among which its kinetic energy along that axis is shared once all atoms move. Inside the host's bands these are rough, since they rest mostly on the perfect crystal's force constants, and are no sharp lines. A small v is a vacancy.", "structure_in_r²SCAN": {"shape": "One H lies between the sites, with 3 W at 1.85 Å. One Mo lies on a 6-fold site of W, with 6 S at 2.40 to 2.41 Å. Those two atoms are 4.80 Å apart.", "point_group": "Cs", "atoms_Å": {"H#1": "0.000 0.000 0.000", "W#2": "-0.005 -1.848 0.001", "W#3": "1.601 0.926 0.001", "W#4": "-1.601 0.929 0.001", "Mo#5": "1.577 -4.538 0.001", "W#6": "3.172 -1.826 0.001", "W#7": "4.727 0.915 0.001"}, "largest_force_left_eV/Å": 0.006}, "electrons_in_r²SCAN": {"net_spin_μB": 0, "least_gap_within_one_spin_at_the_k_point_eV": 1.36, "energies_of_other_net_spins_above_it_unrelaxed_eV": {"2 μB": 1.4}}, "top_of_the_host's_phonon_bands_in_r²SCAN": "449 cm⁻¹, from the force constants of a perfect cell of 120 sites. Those lack the long-range field of the longest longitudinal optical waves, which may lie higher, or in a gap. Without that field a gap among the optical bands can also close, and a mode in it then isn't listed.", "local_modes": [{"r²SCAN_wavenumber_cm⁻¹": 1590, "degeneracy": 1, "lies": "254% above the host's phonon bands", "shares_of_its_kinetic_energy": {"H#1": 1.0}, "moves_for_a_longest_of_1": {"H#1": "-0.93 -0.37 0.00"}, "changes_of_bonds_with_those_moves": {"H#1–W#2": -0.37, "H#1–W#3": 0.99, "H#1–W#4": -0.62}, "direction_of_H#1's_move": "90° from the c axis", "isotopes_in_r²SCAN": [{"change": "D in place of H at H#1", "wavenumber_cm⁻¹": 1127, "shift_cm⁻¹": -463.0, "ratio_of_H's_to_D's": 1.411}], "by_method_cm⁻¹": {"r²SCAN": 1590, "HSE06": 1604, "PBEsol": 1582, "RPBE": 1581}, "methods'_range_as_%_of_their_mean": 1.5}, {"r²SCAN_wavenumber_cm⁻¹": 1584, "degeneracy": 1, "lies": "253% above the host's phonon bands", "shares_of_its_kinetic_energy": {"H#1": 1.0}, "moves_for_a_longest_of_1": {"H#1": "-0.37 0.93 0.00"}, "changes_of_bonds_with_those_moves": {"H#1–W#2": 0.93, "H#1–W#3": -0.15, "H#1–W#4": -0.79}, "direction_of_H#1's_move": "90° from the c axis", "isotopes_in_r²SCAN": [{"change": "D in place of H at H#1", "wavenumber_cm⁻¹": 1123, "shift_cm⁻¹": -461.2, "ratio_of_H's_to_D's": 1.411}], "by_method_cm⁻¹": {"r²SCAN": 1584, "HSE06": 1598, "PBEsol": 1578, "RPBE": 1576}, "methods'_range_as_%_of_their_mean": 1.4}, {"r²SCAN_wavenumber_cm⁻¹": 746, "degeneracy": 1, "lies": "66% above the host's phonon bands", "shares_of_its_kinetic_energy": {"H#1": 0.95}, "moves_for_a_longest_of_1": {"H#1": "0.00 0.00 -1.00"}, "direction_of_H#1's_move": "0° from the c axis", "isotopes_in_r²SCAN": [{"change": "D in place of H at H#1", "wavenumber_cm⁻¹": 543, "shift_cm⁻¹": -202.6, "ratio_of_H's_to_D's": 1.373}], "by_method_cm⁻¹": {"r²SCAN": 746, "HSE06": 717, "PBEsol": 628, "RPBE": 660}, "methods'_range_as_%_of_their_mean": 17.1}, {"r²SCAN_wavenumber_cm⁻¹": 209, "degeneracy": 1, "lies": "in the gap between the host's phonon bands, from 190 to 299 cm⁻¹", "motion": "It's mostly a motion of other atoms, with under a tenth of its kinetic energy on H#1.", "shares_of_its_kinetic_energy": {"Mo#5": 0.21, "W#2": 0.17, "W#4": 0.13, "W#3": 0.11, "W#6": 0.04}, "moves_for_a_longest_of_1": {"W#2": "0.15 -0.63 0.00", "W#3": "0.43 0.30 0.00", "W#4": "-0.51 0.26 0.00", "Mo#5": "0.38 0.93 0.00", "W#6": "-0.32 -0.11 0.00", "W#7": "0.00 -0.14 0.00"}, "changes_of_bonds_with_those_moves": {"H#1–W#2": 0.6, "H#1–W#3": 0.56, "H#1–W#4": 0.57}}, {"r²SCAN_wavenumber_cm⁻¹": 197, "degeneracy": 1, "lies": "in the gap between the host's phonon bands, from 190 to 299 cm⁻¹", "motion": "It's mostly a motion of other atoms, with under a tenth of its kinetic energy on H#1.", "shares_of_its_kinetic_energy": {"Mo#5": 0.19, "W#3": 0.14, "W#4": 0.1, "W#2": 0.1, "W#6": 0.08, "W#7": 0.07}, "moves_for_a_longest_of_1": {"H#1": "0.03 0.04 0.00", "W#2": "-0.32 -0.41 0.00", "W#3": "0.62 0.11 0.00", "W#4": "-0.43 0.30 0.00", "Mo#5": "-0.40 -0.92 0.00", "W#6": "0.18 0.45 0.00", "W#7": "-0.42 -0.11 0.00"}, "changes_of_bonds_with_those_moves": {"H#1–W#2": 0.46, "H#1–W#3": 0.55, "H#1–W#4": 0.53}}], "light_atoms_in_r²SCAN": [{"atom": "H#1", "neighbours_Å": {"W#2": 1.848, "W#3": 1.849, "W#4": 1.851}, "principal_axes": [{"axis": "-0.93 -0.37 0.00", "force_constant_eV/Å²": 9.34, "own_wavenumber_cm⁻¹": 1587, "quartiles_cm⁻¹": [1590, 1590, 1590]}, {"axis": "-0.37 0.93 0.00", "force_constant_eV/Å²": 9.26, "own_wavenumber_cm⁻¹": 1581, "quartiles_cm⁻¹": [1580, 1580, 1580]}, {"axis": "0.00 0.00 1.00", "force_constant_eV/Å²": 1.99, "own_wavenumber_cm⁻¹": 732, "quartiles_cm⁻¹": [750, 750, 750]}], "harmonic_zero_point_energy_saved_by_D_meV": 71}], "bonds_by_method_Å": {"mean from H#1 to W#2, W#3 and W#4": {"r²SCAN": 1.85, "HSE06": 1.851, "PBEsol": 1.852, "RPBE": 1.853}}, "host_crystal": {"primitive_cell_Å": ["3.1530 0.0000 0.0000", "-1.5765 2.7306 0.0000", "0.0000 0.0000 12.3230"], "supercell_matrices": {"72 sites": [[-2, 2, 0], [-4, -2, 0], [1, 0, 1]]}}, "run_times": ["r²SCAN relaxation, force constants and local modes, in VASP, in the small cell (73 atoms): 1,914 s on 16 vCPUs (AMD EPYC).", "HSE06 relaxation and displacements, in VASP, in the small cell (73 atoms): 3,555 s on 32 vCPUs (AMD EPYC).", "PBEsol relaxation and displacements, in VASP, in the small cell (73 atoms): 697 s on 16 vCPUs (AMD EPYC).", "RPBE relaxation and displacements, in VASP, in the small cell (73 atoms): 639 s on 16 vCPUs (AMD EPYC).", "r²SCAN single point at another spin, in VASP, in the small cell (73 atoms): 330 s on 16 vCPUs (AMD EPYC)."]}